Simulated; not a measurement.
{"formula": "Zr6NiRu5", "space_group": "Immm", "property": "relaxed structure and formation energy", "method": {"name": "r²SCAN", "program": "dft", "known_error": "On magnetic metals in our tests, it missed measured formation enthalpies by 0.08 eV per atom and volumes by 2% on average. Its competing phases and elements may have used any of our builds. Put on one zero, their energies agreed within 0.13 meV per atom in nine of ten, but about one magnetic run in fifty ended in another state."}, "notes": ["A learned potential took the relaxation's first steps, and DFT finished it. No distortion of lower symmetry was looked for, except any that an order of spins or orbitals brings, so the crystal may be unstable against one.", "The hull is built from a list of measured and predicted phases of these elements, in the same method. Most of those were relaxed by a learned potential and then loosely by DFT, which in a few left the potential's cell as it was.", "In our tests the cohesive energies of 22 transition metals missed by 0.4 eV per atom on average, and a compound carries its elements' errors in proportion.", "The states at the Fermi level are averaged over about 0.1 eV.", "A label such as Zr1 counts that element's sites, in the structure's order.", "The formation energy is relative to ω-Zr (lower in r²SCAN than its usual form), ferromagnetic fcc Ni and hcp Ru.", "Our list of phases has no other structure of this formula, so none was compared.", "r²SCAN can give a metal moments that are too large, or that the real one lacks, and can choose the wrong order."], "structure": {"cell": {"a": 4.602, "b": 6.505, "c": 13.808}, "sites": [["Zr", "4g", 0, 0.249, 0], ["Zr", "8l", 0, 0.2507, 0.3339], ["Ni", "2b", 0, 0.5, 0.5], ["Ru", "2c", 0.5, 0.5, 0], ["Ru", "4i", 0, 0, 0.1666], ["Ru", "4j", 0.5, 0, 0.3335]], "relaxed_in": "r²SCAN", "before_relaxation": {"source": "a calculated one from the Alexandria database", "space_group": "Immm", "cell": {"a": 4.639, "b": 6.522, "c": 13.907}, "sites": [["Zr", "4g", 0, 0.2488, 0], ["Zr", "8l", 0, 0.2509, 0.3339], ["Ni", "2b", 0, 0.5, 0.5], ["Ru", "2c", 0.5, 0.5, 0], ["Ru", "4i", 0, 0, 0.1668], ["Ru", "4j", 0.5, 0, 0.3337]]}}, "values": {"formation_energy_eV_per_atom": -0.636, "energy_above_hull_meV_per_atom": 40, "cohesive_energy_eV_per_atom": 6.49, "band_gap_eV": 0.0, "states_at_fermi_level_per_eV_per_atom": 0.34, "unenhanced_sommerfeld_coefficient_mJ_per_K2_per_mol_of_atoms": 0.8, "density_g_per_cm3": 8.93, "volume_Å3_per_atom": 17.22, "magnetic_order": "antiferromagnetic", "kind_of_order_is_decided_in_this_method": true, "net_moment_μB_per_formula_unit": 0.0, "dimensions_of_bonding": 3, "is_polar": false, "nearest_neighbours_Å": {"Zr–Ni": 2.81, "Zr–Ru": 2.81}, "neighbours": {"Zr1": "6 Ru (2 at 2.81 and 4 at 2.82 Å), 2 Ni at 2.81 Å and 6 Zr (1 at 3.24, 4 at 3.25 and 1 at 3.27 Å)", "Zr2": "1 Ni at 2.81 Å, 7 Ru (1 at 2.81, 5 at 2.82 and 1 at 2.83 Å) and 6 Zr at 3.24 to 3.27 Å", "Ni": "8 Zr at 2.81 Å and 6 Ru at 3.25 Å", "Ru1": "8 Zr (4 at 2.81 and 4 at 2.82 Å), 2 Ni at 3.25 Å and 4 Ru at 3.25 Å", "Ru2": "8 Zr (2 at 2.81, 4 at 2.82 and 2 at 2.83 Å), 4 Ru (2 at 3.25 and 2 at 3.26 Å) and 2 Ni at 3.25 Å", "Ru3": "8 Zr at 2.82 Å and 6 Ru (4 at 3.25 and 2 at 3.26 Å)"}, "lowest_mixture_of_other_formulas": [{"formula": "ZrRu", "space_group": "Pm-3m", "share_of_atoms": 0.833, "formation_energy_eV_per_atom": -0.72, "structure_is_from": "the Materials Project"}, {"formula": "ZrNi", "space_group": "Cmcm", "share_of_atoms": 0.167, "formation_energy_eV_per_atom": -0.456, "structure_is_from": "the Materials Project"}], "energy_above_that_mixture_meV_per_atom": 40}, "run_times": {"relaxation_and_ground_state": ["The learned potential PET-OMat, first guess at the structure, which DFT may not use (12 atoms): 7 s on 4 vCPUs (Intel Xeon).", "r²SCAN single point, 3 runs (12 atoms): from 20 s (160 k-points, light settings) to 29 s (160 k-points, spin-polarised, light settings) on 4 vCPUs (Intel Xeon), summing to 70 s.", "r²SCAN single point, 10 runs (spin-polarised): from 11 s (12 atoms, 240 k-points, light settings) to 1.9 min (24 atoms, 288 k-points) on 16 vCPUs, summing to 6.4 min.", "r²SCAN relaxation (12 atoms, 192 k-points, spin-polarised, 6 steps): 37 s on 16 vCPUs (Intel Xeon).", "r²SCAN single point with band energies (24 atoms, 288 k-points, bands at 193 k-points, spin-polarised): 3.1 min on 16 vCPUs (Intel Xeon).", "Together these used 2.8 vCPU-hours."]}}